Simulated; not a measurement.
{"material": "amorphous SiO₂/largely crystalline HfO₂ with an oxide layer of 50% La and 50% Nb", "family": "dipole layers between amorphous silica and largely crystalline hafnia", "design": {"dopant": "La", "codopant": "Nb", "share": 50}, "added_cations_1e14_per_cm2": {"La": 3.63, "Nb": 3.63}, "method": "Learned potentials made this structure. NEP89 quenched the two films, and PET-MAD relaxed them, and then, with every mass set to 25 u, melted the middle of the stack at 5000 K, held it at 3200 K for 4.5 ps, cooled it to 1400 K in 9 ps and then to 100 K, and relaxed it. r²SCAN at 500 eV (PAW, Γ point, dipole correction) then relaxed it for up to 12 steps, towards 0.12 eV/Å. Atoms tagged 0 stayed where the potentials put them, and those tagged 2 moved as one body. The undoped stacks' and crystalline oxides' values were calculated beforehand in the DFT code, with the same PAW files. A threshold shift is the vacuum step of a blank, which is the same stack with a layer of HfO₂, less this stack's.", "check_against_measurements": "This method missed its check: for six elements, differences between mean shifts were 0.32 V off, where 0.25 was allowed and predicting no change gives 0.44. That supports a large change's direction, and not its size. The other quantities are unchecked. No measured shift was compared for Nb.", "limits": "There is no silicon channel, gate metal or fixed charge, and the layer was put at the interface by hand. The potentials have no explicit long-range electrostatics. PET-MAD's energies favour large dipoles more than r²SCAN's do, so it probably exaggerates differences between layers. The slab's free faces can set its gap. The melt's height is fixed by an assumed volume for each oxide, which the added thickness mostly repeats.", "note": "This is one small glass. Its step scatters from glass to glass by 0.6 to 1.2 V, depending on the layer, so only the mean of many is a prediction. A state's shares are as the DFT code divides it among the atoms, and another division would give other shares.", "zero_of_the_shifts": "The blank only adds HfO₂ to HfO₂, which should shift nothing, yet its vacuum step lies 0.26 ± 0.05 V from that of the stack with no layer, for an unknown cause. So the zero of these shifts is unsure by about that much, and those from the blank were mostly more negative than the measured ones.", "threshold_shift_of_all_cells_V": {"mean": -0.347, "standard_error": 0.067, "cells": 127, "mean_from_the_stack_with_no_layer": -0.077}, "r2SCAN": {"vacuum_step_hafnia_less_silica_eV": -1.6, "slab_gap_eV": 3.734, "highest_filled_state_shares": {"Si": 0.03, "O": 0.94, "Hf": 0.0, "Nb": 0.01, "La": 0.02}, "lowest_empty_state_shares": {"Si": 0.01, "O": 0.33, "Hf": 0.05, "Nb": 0.59, "La": 0.02}, "threshold_shift_V": 0.127, "largest_force_left_eV_per_angstrom": 0.087, "dopants": {"La": {"effective_coordination_number": 5.64, "oxygen_bond_angstrom": 2.437, "share_of_its_oxygens_on_Si": 0.44, "share_of_its_oxygens_on_Hf": 0.28}, "Nb": {"effective_coordination_number": 4.7, "oxygen_bond_angstrom": 1.925, "share_of_its_oxygens_on_Si": 0.28, "share_of_its_oxygens_on_Hf": 0.44}}, "Si_O_Si_bridges": 43, "oxygens_on_one_Si": 10, "O_O_bonds": 0}, "structure_from_the_learned_potentials": {"cell_angstrom": [10.5, 10.5, 30.0], "elements": "Si Si O O O O O Si O O Si O O O Si O O O Si O O Si Si O O O O Si O O O O Si O Si O Si O Si O O O O O Si O Si Si Si O O Si Si O O O O O O Si O O O O O Si O Si Si O Si O O O O Hf O Hf Hf Hf O O O O O O Hf Hf Hf O O O Hf Hf Hf O O O O O Hf O O O O Hf Hf O O Hf O Hf O O O Hf Hf O O O Hf Hf O O Hf O Hf Hf O Hf O Hf O O O O O O O O O O O O O O Nb O O La O O O La O La La Nb O O O O O Nb O O Nb O", "tags": "000111010100000011001001000110110001111011011111100000000101101100010110222122122112112112122112112122221111222212121212121111222122111111112222111111111111111111111111", "positions_angstrom": [[7.484, 8.54, 6.377], [7.099, 0.85, 6.366], [1.597, 6.34, 6.035], [4.955, 9.364, 11.78], [4.853, 5.679, 12.069], [6.448, 4.53, 18.732], [4.735, 9.194, 9.044], [3.443, 8.915, 11.784], [6.748, 2.186, 5.499], [9.116, 6.499, 17.572], [2.865, 2.581, 6.502], [6.34, 3.605, 7.61], [8.898, 7.745, 6.424], [1.711, 3.65, 6.065], [1.023, 4.974, 6.676], [5.766, 0.5, 7.265], [1.315, 4.781, 12.777], [9.258, 4.237, 15.516], [5.43, 6.338, 6.14], [4.28, 2.982, 5.862], [5.695, 3.208, 11.867], [6.027, 9.98, 8.516], [9.657, 0.68, 8.196], [8.146, 2.112, 10.533], [5.428, 6.012, 7.756], [2.886, 7.628, 7.992], [1.308, 4.886, 8.278], [4.471, 6.663, 13.342], [0.53, 6.239, 10.854], [9.919, 5.189, 6.484], [6.656, 0.165, 9.827], [9.378, 5.494, 13.02], [6.574, 5.019, 8.392], [10.076, 2.051, 8.99], [5.82, 3.424, 6.069], [3.555, 1.616, 10.607], [3.254, 1.208, 12.165], [6.743, 1.291, 14.34], [0.334, 6.111, 12.501], [6.456, 7.503, 5.711], [4.213, 4.116, 9.918], [9.611, 4.472, 9.716], [7.07, 8.876, 7.925], [4.433, 1.188, 13.254], [5.331, 4.535, 11.017], [6.538, 4.978, 10.014], [8.474, 5.094, 14.315], [1.268, 3.389, 11.962], [8.1, 0.457, 10.48], [3.097, 2.569, 8.101], [2.08, 8.963, 5.905], [1.762, 10.338, 6.736], [2.645, 7.499, 6.387], [8.332, 1.097, 7.385], [2.472, 10.2, 8.18], [7.482, 9.965, 5.565], [10.321, 6.966, 8.435], [2.684, 8.537, 10.393], [4.007, 6.961, 5.698], [0.264, 5.628, 9.378], [2.504, 10.243, 12.199], [2.395, 1.121, 5.981], [9.234, 10.268, 9.47], [1.829, 3.493, 10.435], [0.201, 0.15, 7.065], [9.241, 6.435, 7.314], [7.943, 5.784, 8.005], [9.518, 2.928, 10.218], [3.154, 8.936, 8.913], [8.37, 10.316, 11.925], [3.162, 2.923, 9.684], [5.884, 4.93, 5.413], [5.547, 4.156, 22.571], [5.549, 7.657, 22.564], [8.075, 0.663, 22.765], [0.264, 7.651, 20.501], [8.072, 7.661, 22.762], [4.29, 0.656, 24.148], [2.409, 2.391, 18.802], [9.54, 4.159, 24.16], [2.82, 7.654, 22.755], [4.344, 9.114, 20.171], [1.248, 4.268, 18.709], [0.3, 0.67, 22.567], [1.459, 1.673, 16.865], [1.703, 7.642, 19.034], [4.292, 4.155, 24.154], [7.967, 5.735, 19.049], [10.419, 0.685, 20.445], [5.58, 2.409, 24.528], [0.135, 8.987, 16.639], [0.296, 4.157, 22.577], [9.541, 7.66, 24.149], [5.715, 7.684, 20.507], [10.439, 4.019, 20.379], [3.141, 2.402, 24.583], [1.45, 9.395, 20.959], [9.329, 4.209, 18.475], [0.332, 9.411, 24.511], [3.618, 2.913, 17.262], [1.709, 9.407, 23.044], [0.298, 7.656, 22.566], [2.824, 0.66, 22.758], [3.142, 9.405, 24.569], [9.754, 0.8, 15.188], [3.353, 4.524, 16.05], [5.458, 4.238, 20.38], [1.261, 0.526, 18.97], [8.391, 5.915, 24.581], [9.544, 0.661, 24.151], [5.551, 0.667, 22.569], [1.705, 2.407, 23.057], [2.106, 2.244, 12.761], [5.58, 9.408, 24.515], [9.499, 5.979, 20.414], [6.957, 5.909, 23.053], [5.474, 0.581, 20.369], [8.072, 4.16, 22.774], [1.8, 10.094, 14.877], [3.142, 5.91, 24.579], [2.693, 9.548, 19.134], [6.959, 9.411, 23.052], [1.395, 2.443, 20.771], [3.708, 0.98, 19.472], [7.892, 9.577, 18.77], [6.222, 2.408, 20.851], [4.289, 7.654, 24.143], [1.704, 5.904, 23.056], [8.393, 9.41, 24.58], [2.71, 5.728, 19.271], [0.331, 5.912, 24.528], [6.956, 2.411, 23.059], [1.476, 5.86, 20.937], [7.912, 8.912, 16.877], [4.372, 6.227, 20.213], [4.554, 3.247, 14.888], [9.368, 2.351, 20.545], [7.073, 7.634, 19.025], [3.181, 9.503, 17.214], [3.247, 6.022, 17.349], [8.393, 2.409, 24.587], [5.58, 5.908, 24.52], [0.332, 2.406, 24.53], [2.821, 4.156, 22.771], [9.299, 0.533, 18.214], [7.215, 4.164, 13.935], [10.324, 4.923, 16.884], [0.248, 6.56, 15.87], [0.613, 7.525, 13.193], [6.604, 9.554, 13.348], [8.853, 8.82, 14.31], [5.685, 7.542, 13.867], [8.015, 6.428, 15.093], [3.408, 0.98, 15.747], [6.438, 0.343, 18.696], [2.186, 7.895, 15.651], [0.054, 9.962, 13.25], [9.061, 7.839, 15.891], [6.802, 9.488, 20.92], [1.424, 4.294, 16.035], [6.801, 5.849, 20.954], [3.703, 5.921, 14.582], [10.274, 2.806, 11.679], [0.029, 0.412, 16.736], [3.262, 7.699, 12.854], [3.596, 3.856, 19.753], [5.92, 2.76, 13.728], [9.484, 9.249, 20.135]]}, "structure_after_r2SCAN": {"cell_angstrom": [10.5, 10.5, 30.0], "elements": "Si Si O O O O O Si O O Si O O O Si O O O Si O O Si Si O O O O Si O O O O Si O Si O Si O Si O O O O O Si O Si Si Si O O Si Si O O O O O O Si O O O O O Si O Si Si O Si O O O O Hf O Hf Hf Hf O O O O O O Hf Hf Hf O O O Hf Hf Hf O O O O O Hf O O O O Hf Hf O O Hf O Hf O O O Hf Hf O O O Hf Hf O O Hf O Hf Hf O Hf O Hf O O O O O O O O O O O O O O Nb O O La O O O La O La La Nb O O O O O Nb O O Nb O", "tags": "000111010100000011001001000110110001111011011111100000000101101100010110222122122112112112122112112122221111222212121212121111222122111111112222111111111111111111111111", "positions_angstrom": [[7.484, 8.54, 6.377], [7.099, 0.85, 6.366], [1.597, 6.34, 6.035], [5.025, 9.314, 11.746], [4.904, 5.645, 12.004], [6.342, 4.326, 18.361], [4.735, 9.194, 9.044], [3.51, 8.888, 11.762], [6.748, 2.186, 5.499], [9.246, 6.353, 17.43], [2.865, 2.581, 6.502], [6.34, 3.605, 7.61], [8.898, 7.745, 6.424], [1.711, 3.65, 6.065], [1.023, 4.974, 6.676], [5.766, 0.5, 7.265], [1.405, 4.745, 12.725], [9.413, 3.981, 15.241], [5.43, 6.338, 6.14], [4.28, 2.982, 5.862], [5.633, 3.108, 11.777], [6.027, 9.98, 8.516], [9.657, 0.68, 8.196], [8.154, 2.127, 10.53], [5.428, 6.012, 7.756], [2.886, 7.628, 7.992], [1.308, 4.886, 8.278], [4.527, 6.59, 13.284], [0.647, 6.244, 10.803], [9.919, 5.189, 6.484], [6.654, 0.19, 9.811], [9.476, 5.477, 12.876], [6.574, 5.019, 8.392], [10.076, 2.051, 8.99], [5.82, 3.424, 6.069], [3.576, 1.574, 10.559], [3.292, 1.182, 12.113], [6.774, 1.115, 14.276], [0.447, 6.072, 12.431], [6.456, 7.503, 5.711], [4.205, 4.12, 9.882], [9.634, 4.485, 9.74], [7.07, 8.876, 7.925], [4.454, 1.153, 13.215], [5.345, 4.474, 10.977], [6.566, 4.935, 10.005], [8.597, 4.891, 14.116], [1.301, 3.345, 11.936], [8.096, 0.478, 10.458], [3.097, 2.569, 8.101], [2.08, 8.963, 5.905], [1.762, 10.338, 6.736], [2.645, 7.499, 6.387], [8.332, 1.097, 7.385], [2.472, 10.2, 8.18], [7.482, 9.965, 5.565], [10.321, 6.966, 8.435], [2.699, 8.528, 10.396], [4.007, 6.961, 5.698], [0.282, 5.63, 9.36], [2.569, 10.206, 12.203], [2.395, 1.121, 5.981], [9.233, 10.266, 9.465], [1.833, 3.439, 10.406], [0.201, 0.15, 7.065], [9.241, 6.435, 7.314], [7.943, 5.784, 8.005], [9.532, 2.937, 10.22], [3.154, 8.936, 8.913], [8.375, 10.322, 11.89], [3.178, 2.905, 9.669], [5.884, 4.93, 5.413], [5.419, 3.898, 22.218], [5.422, 7.399, 22.212], [7.947, 0.405, 22.412], [0.131, 7.381, 20.138], [7.944, 7.403, 22.409], [4.163, 0.398, 23.796], [2.322, 2.157, 18.509], [9.412, 3.901, 23.807], [2.693, 7.395, 22.402], [4.267, 8.857, 19.831], [1.167, 4.067, 18.401], [0.172, 0.411, 22.214], [1.373, 1.573, 16.613], [1.63, 7.39, 18.714], [4.164, 3.896, 23.801], [7.896, 5.507, 18.709], [10.313, 0.405, 20.063], [5.453, 2.15, 24.175], [0.076, 8.742, 16.418], [0.168, 3.899, 22.224], [9.413, 7.402, 23.796], [5.634, 7.427, 20.156], [10.31, 3.76, 20.046], [3.013, 2.144, 24.23], [1.326, 9.14, 20.61], [9.246, 3.978, 18.157], [0.204, 9.153, 24.158], [3.605, 2.66, 17.003], [1.581, 9.149, 22.691], [0.171, 7.397, 22.214], [2.697, 0.402, 22.405], [3.014, 9.146, 24.216], [9.636, 0.6, 14.955], [3.485, 4.39, 15.903], [5.387, 3.99, 20.023], [1.191, 0.259, 18.613], [8.263, 5.656, 24.229], [9.416, 0.402, 23.799], [5.424, 0.409, 22.216], [1.577, 2.149, 22.704], [2.146, 2.2, 12.727], [5.452, 9.15, 24.163], [9.374, 5.704, 20.139], [6.829, 5.651, 22.701], [5.386, 0.331, 20.018], [7.944, 3.902, 22.421], [1.606, 10.054, 14.826], [3.014, 5.651, 24.227], [2.608, 9.29, 18.827], [6.831, 9.153, 22.699], [1.286, 2.192, 20.418], [3.61, 0.732, 19.171], [7.8, 9.34, 18.429], [6.142, 2.156, 20.506], [4.162, 7.396, 23.791], [1.576, 5.646, 22.703], [8.266, 9.152, 24.227], [2.65, 5.503, 19.03], [0.203, 5.653, 24.175], [6.829, 2.152, 22.706], [1.353, 5.622, 20.617], [7.804, 8.684, 16.538], [4.28, 5.958, 20.016], [4.818, 3.251, 14.807], [9.271, 2.082, 20.207], [6.97, 7.385, 18.658], [3.171, 9.298, 16.929], [3.366, 5.858, 17.195], [8.265, 2.151, 24.235], [5.452, 5.65, 24.168], [0.205, 2.148, 24.178], [2.693, 3.898, 22.418], [9.266, 0.253, 17.931], [7.409, 3.95, 13.604], [10.401, 4.723, 16.649], [0.23, 6.336, 15.595], [0.77, 7.474, 13.135], [6.7, 9.405, 13.338], [8.904, 8.522, 14.037], [5.731, 7.426, 13.884], [8.031, 6.129, 14.984], [3.42, 0.807, 15.558], [6.35, 0.111, 18.347], [2.141, 7.693, 15.395], [0.053, 9.864, 13.063], [9.051, 7.616, 15.669], [6.71, 9.231, 20.567], [1.554, 4.201, 15.825], [6.73, 5.593, 20.597], [3.698, 5.81, 14.444], [10.299, 2.78, 11.675], [0.039, 0.202, 16.431], [3.342, 7.682, 12.842], [3.508, 3.618, 19.452], [6.043, 2.617, 13.607], [9.363, 8.971, 19.819]]}, "run_times": ["melt and quench of 2 cells with the learned potential PET-MAD, 64 runs (168 atoms): 2,417 to 5,120 s each on 4 vCPUs (AMD EPYC, Intel Xeon).", "r²SCAN relaxation, 127 runs (168 atoms): 125 to 1,059 s each on 16 vCPUs (AMD EPYC, Intel Xeon).", "HSE06 single point, 4 runs (168 atoms): 414 to 1,059 s each on 16 vCPUs (AMD EPYC, Intel Xeon)."]}